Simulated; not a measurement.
{"formula": "LiGaO2", "space_group": "Pna2_1", "property": "the electronic and static permittivities, Born charges and optical vibrations at Γ", "method": {"name": "the dielectric response, starting from the crystal as relaxed in r²SCAN0", "program": "our DFT code", "run_in": "r²SCAN0", "by_quantity": ["birefringence: r²SCAN0, of the electrons alone, at long wavelengths; in size", "refractive index: r²SCAN0, of the electrons alone, at long wavelengths"], "in_general": "Perturbation theory gives the electronic permittivity and, except in most magnets, the Born charges. Where it can't take the ground state's functional, another stands in. Harmonic vibrations give the ions' part. Against measurements, r²SCAN's electronic permittivity was typically 5% off (HSE06's 2%), at worst 31% high or 66% low, and the top frequency 3%. Across 120 crystals, r²SCAN's static permittivity was typically 4% off below 20, and 21% above. Our DFT code gives the electrons' response and force constants. A repeat uses VASP. Our own scripts take slopes where runs give only forces or Berry phases, impose symmetry and sum rules, find the modes, and apply Gonze and Lee's formulas.", "caveats": ["Our DFT code calculated the response to a field and the vibrations at Γ by perturbation theory in r²SCAN0, for the relaxed crystal. The force constants come from a coarser k-mesh than usual, and are corrected by the change that r²SCAN shows between the two. The field's k-mesh was a little too coarse. So the response is corrected by two thirds of the change that r²SCAN shows from that mesh to a converged one, since HSE06's electronic permittivity changed by about that share in our tests."]}, "values": {"electronic_permittivity": 2.88, "static_permittivity": 6.3, "refractive_index": 1.698, "birefringence": 0.026, "lowest_optical_vibration_at_Γ_in_cm⁻¹": 132, "highest_vibration_at_Γ_without_the_longitudinal_shift_in_cm⁻¹": 751, "highest_vibration_at_Γ_with_the_longitudinal_shift_in_cm⁻¹": 813}, "structure": {"cell": {"a": 5.367, "b": 6.311, "c": 4.971}, "sites": [["Li", "4a", 0.082, 0.1243, 0], ["Ga", "4a", 0.0833, 0.6261, -0.0043], ["O", "4a", 0.0697, 0.6126, 0.6261], ["O", "4a", 0.0913, 0.1382, 0.6043]], "relaxed_in": "r²SCAN0", "starting_structure": "a measured one from the Crystallography Open Database"}, "notes_on_the_results": {"notes": ["Our DFT code calculated the response to a field and the vibrations at Γ by perturbation theory in r²SCAN0, for the relaxed crystal. The force constants come from a coarser k-mesh than usual, and are corrected by the change that r²SCAN shows between the two. The field's k-mesh was a little too coarse. So the response is corrected by two thirds of the change that r²SCAN shows from that mesh to a converged one, since HSE06's electronic permittivity changed by about that share in our tests. Uncorrected, its mean is 2.88.", "Electronic permittivity ε∞, with the ions held: 2.91 along a, 2.83 along b and 2.91 along c, with a mean of 2.88. Well below the gap and above the vibrations, the mean gives a refractive index of 1.698, and the birefringence is 0.026.", "Born charges in e, as means over directions: Li +1.02, Ga +2.69, O1 −1.85 (principal values −2.40, −1.69 and −1.46), O2 −1.85 (principal values −2.38, −1.70 and −1.48). For a shift and a field along c they are +1.03, +2.74, −2.22 and −1.56.", "Static permittivity, with the ions free and the cell held: 6.29 along a, 5.82 along b and 6.78 along c, with a mean of 6.30. Of the 3.41 that the ions add to the mean, 0.51 comes from the vibration at 540 cm⁻¹ (kinetic energy 77% O and 19% Ga), 0.42 from that at 431 cm⁻¹ (71% Li and 27% O) and 0.41 from that at 416 cm⁻¹ (84% Li and 12% O). The lowest vibration that adds 0.1 or more is at 313 cm⁻¹ (74% O and 20% Ga), and adds 0.12. The polar vibrations' mean frequency, weighted by what each adds and taken over inverse squares, is 446 cm⁻¹. That leaves out those under 313 cm⁻¹, which together add only 0.08.", "Optical vibrations at Γ, without the longitudinal shift, run from 132 to 751 cm⁻¹, and number 45. The lowest one's kinetic energy is 81% Ga and 18% O, and the highest one's 99% O. With the field that a long polar wave brings, the highest frequency in any direction is 813 cm⁻¹, and that vibration's kinetic energy is 78% O and 15% Ga."]}, "run_times": {"this_calculation": ["Our DFT code, r²SCAN0 DFPT Γ-point phonons with their ground state (16 atoms, 24 k-points): 7.8 min on 16 vCPUs (AMD EPYC).", "Our DFT code, r²SCAN DFPT Γ-point phonons with their ground state, 2 runs (16 atoms): 61 s (24 k-points) and 3.1 min (72 k-points) on 16 vCPUs.", "Our DFT code, r²SCAN0 single point (16 atoms, 3×3×3 k-mesh): 17 s on 16 vCPUs (AMD EPYC).", "Our DFT code, r²SCAN0 DFPT permittivity and Born charges with their ground state (16 atoms, 3×3×3 k-mesh): 2.0 min on 16 vCPUs (AMD EPYC).", "Our DFT code, r²SCAN DFPT permittivity and Born charges with their ground state (16 atoms, 3×3×3 k-mesh): 50 s on 4 vCPUs (AMD EPYC).", "Our DFT code, r²SCAN DFPT permittivity and Born charges with their ground state (16 atoms, 72 k-points, 288-point k-mesh for the field's response in a reduced basis): 1.8 min on 16 vCPUs (AMD EPYC).", "Together these used 4.3 vCPU-hours."]}}